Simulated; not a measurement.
{"formula": "ZrGeTeSe3", "space_group": "Cmc2_1", "property": "refractive index and optical absorption", "method": {"name": "r²SCAN+rVV10 by independent particles, moved to HSE06's gap, without excitons, local fields, phonons or spin–orbit coupling", "program": "dft", "known_error": "In our tests on 54 crystals with direct gaps over 1.2 eV, it missed the refractive index measured below the gap by 3% on average, while Abbe numbers were about a quarter too high, and absorption near the edge was often only half the measured."}, "notes": ["Local fields would lower the index and the absorption most for light polarised perpendicular to its layers. In our tests on four layered semiconductors, that index less the one within the layers was 0.2 to 0.6 too high, so a large birefringence may be half the real one, and a small one many times too small or of the wrong sign. If p, d or f levels of Te form a band edge, spin–orbit coupling mixes them, which can brighten a weak or forbidden transition, though not one that parity forbids, and can shrink the spread between polarisations.", "Coordinates of k are in the reciprocal axes of the conventional cell.", "The remaining notes are on the crystal's structure and ground state.", "Without spin–orbit coupling, a narrow gap in r²SCAN+rVV10 of a compound of Sb, Te, Hg or Tl can be too wide as well as too narrow."], "caution": "Some of these results are doubtful; see the notes after them.", "values": {"refractive_index_at_long_wavelengths": 3.26, "electronic_permittivity": 10.6, "refractive_index_at_589_nm": 3.78, "refractive_index_at_589_nm_by_polarisation": {"along a": 4.01, "along b": 3.42, "along c": 3.9}, "birefringence_at_long_wavelengths": 0.447, "birefringence_at_589_nm": 0.589, "abbe_number": null, "onset_of_direct_absorption_at_1_per_μm_eV": 1.33, "onset_above_band_gap_eV": 0.44, "onset_of_direct_absorption_at_10_per_μm_eV": 2.16, "direct_absorption_at_589_nm_per_μm": 8.4, "efficiency_of_an_ideal_solar_cell_0.5_μm_thick_by_direct_absorption_percent": 19.6}, "structure": {"cell": {"a": 3.809, "b": 15.525, "c": 10.478}, "sites": [["Zr", "4a", 0, 0.1543, 0], ["Ge", "4a", 0, 0.2779, 0.2011], ["Te", "4a", 0, 0.4029, 0.6996], ["Se", "4a", 0, 0.1207, 0.7329], ["Se", "4a", 0, 0.2275, 0.4256], ["Se", "4a", 0, 0.4737, 0.4807]], "relaxed_in": "r²SCAN+rVV10", "starting_structure": "a calculated one from the Open Quantum Materials Database"}, "ground_state": {"method": "r²SCAN+rVV10", "program": "dft", "energy_above_hull_meV_per_atom": 15, "magnetic_order": "none"}, "notes_on_the_results": {"notes": ["Every transition is moved up by 0.35 eV, which makes the least direct gap 1.00 eV, as in HSE06. The band gap in HSE06 is 0.89 eV, and without phonons nothing is absorbed between the two.", "The transition across r²SCAN+rVV10's least direct gap, at the zone-boundary point k = (0, 1, 0), is weak: its Kane energy 2|p|²/m is 0.07 eV, as a mean over polarisations (0.00 along a, 0.20 along b and 0.00 along c). The first transition at that point whose mean Kane energy is 1 eV or more lies 1.43 eV higher.", "Direct absorption that is under 1 per μm, but can still matter in a thick piece, begins at the least direct gap of 1.00 eV.", "Some polarisation reaches 1 per μm at 1.26 eV, and at 1.57 eV all of them do, a spread of 0.31 eV. By axis, it is first reached at 1.57 eV along a, 1.52 eV along b and 1.26 eV along c.", "Up to 8 eV, the mean ε₂, smoothed by 0.1 eV, has peaks of 13 at 3.8 eV and 13 at 5.6 eV.", "Light of 589 nm lies above the direct gap, so the index there is the real part of a complex one, which we haven't tested and which can change fast with the wavelength. The mean index rises by 0.2330 from 656 to 486 nm, for an Abbe number of 12.0, which doesn't count, since the crystal absorbs at or near those wavelengths.", "Sunlight (AM1.5G) offers 52.1 mA/cm² above the band gap of 0.89 eV, of which a film 500 nm thick on a mirror, with no reflection at its front, absorbs 35.8 by direct transitions. With only the radiative loss of a perfect absorber with that gap, a film's efficiency would be 19.6%.", "The onsets share the error of HSE06's gap. In our tests on 27 semiconductors to which it gave under 1 eV, HSE06 missed the measured gap by 0.2 eV on average."]}, "run_times": {"this_property": ["HSE06 single point with band energies (12 atoms, 81 k-points, bands at 3 k-points): 72 s on 16 vCPUs (AMD EPYC).", "r²SCAN+rVV10 single point with independent-particle optics, 2 runs (12 atoms, 120 k-points): 66 s (1 k-point for the optics, 29 empty bands) and 17 min (67 empty bands, k·p interpolation between the k-points) on 4 vCPUs (AMD EPYC).", "Together these used 90 vCPU-minutes."]}}